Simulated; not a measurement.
{"formula": "Y3Sb2Se", "space_group": "P-3m1", "property": "Bader charges", "method": {"name": "r²SCAN+rVV10, with Bader's analysis of the density", "program": "our DFT code", "known_error": "In our tests on over 100 crystals, our DFT code's and VASP's mean charges of an element differed by 0.01 e in the median, and by about 0.3 e at most, in perchlorates, where our DFT code's match a calculation with all the electrons."}, "notes": ["A Bader charge is not an oxidation state: in a salt it's usually smaller, and in an alloy it also counts how the atoms share the space.", "Our own script averages the atoms' charges, and gives any maximum of the density on a bond between two like atoms of a non-metal or metalloid to those atoms.", "Electrons between the atoms, as in an electride, count as an atom's unless the density has a maximum there.", "The values leave out spin–orbit coupling."], "structure": {"cell": {"a": 4.275, "c": 10.446}, "sites": [["Y", "1a", 0, 0, 0], ["Y", "2d", "1/3", "2/3", 0.3422], ["Sb", "2d", "1/3", "2/3", 0.8264], ["Se", "1b", 0, 0, 0.5]], "relaxed_in": "r²SCAN+rVV10", "starting_structure": "a calculated one from the Open Quantum Materials Database"}, "values": {"mean_charges_e": {"Y": 1.73, "Sb": -1.8, "Se": -1.59}, "mean_basin_volumes_Å3": {"Y": 16.6, "Sb": 40.8, "Se": 33.9}}, "ground_state": {"method": "r²SCAN+rVV10", "program": "our DFT code", "energy_above_hull_meV_per_atom": 10, "magnetic_order": "none"}, "notes_on_the_results": {"notes": ["The remaining notes are on the crystal's structure and ground state.", "The crystal lies 10 meV per atom above another structure of this formula, one from OQMD in space group Immm."]}, "run_times": {"this_property": ["Our DFT code, r²SCAN+rVV10 single point with Bader charges (6 atoms, 576 k-points): 20 s on 4 vCPUs (AMD EPYC)."]}}